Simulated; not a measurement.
{"formula": "Gd2MgGe2", "space_group": "P4/mbm", "property": "optical response and colour of a metal", "method": {"name": "r²SCAN", "program": "dft", "known_error": "In our tests on 21 metals, its reflectance near 633 nm missed the measured one by 4 percentage points in the median, but by 19 to 28 in copper, TiN and AuAl₂, and in an earlier test by 38 in VN."}, "notes": ["The spectrum is that of independent particles, without local fields or spin–orbit coupling. The free electrons' damping isn't calculated, but taken as 0.1 eV. The transitions between bands are smeared by 0.1 eV, and their lifetimes, which would smooth peaks and dips, are left out.", "A reflectance is a flat surface's at normal incidence, and the colour is that of its mirror reflection in daylight. They and ε are means over polarisations. The film is free-standing and has that mean ε, and the sunlight is AM1.5G. The sphere is far smaller than the wavelength, and a value for a range is a mean over photon energy.", "The lowest plasmon is taken as the first energy at which ε₁ rises through zero with an ε₂ under 2, or under 5 if that zero is sharp. The strongest peak of energy loss can lie far higher. Over 8 eV ε₁ often grazes zero, so the plasmon can be many eV wide, and another zero could have counted. Its energy hasn't been tested against measurement.", "The remaining notes are on the crystal's structure and ground state.", "r²SCAN can choose the wrong magnetic order in a metal."], "caution": "Some of these results are doubtful; see the notes after them.", "structure": {"cell": {"a": 7.302, "c": 4.304}, "sites": [["Gd", "4g", 0.1773, 0.6773, 0], ["Mg", "2b", 0, 0, 0.5], ["Ge", "4h", 0.3777, 0.8777, 0.5]], "relaxed_in": "r²SCAN", "starting_structure": "a measured one from the Crystallography Open Database"}, "values": {"unscreened_plasma_energy_of_free_electrons_eV": 2.07, "polarisation_of_plasmon_and_onset": "along c", "lowest_plasmon_eV": 14.6, "interband_onset_eV": null, "reflectance_percent": {"450 nm": 45, "550 nm": 48, "633 nm": 46, "650 nm": 46}, "permittivity_at_633_nm": {"ε1": 11, "ε2": 17}, "interband_ε2": {"0.5 eV": 21, "0.75 eV": 18, "1 eV": 17, "1.25 eV": 15, "1.5 eV": 16, "2 eV": 18, "3 eV": 15, "5 eV": 9.3}, "colour_CIELAB": {"L*": 74, "a*": -1, "b*": 2, "C*": 2}, "sunlight_absorbed_by_an_opaque_piece_percent": 54, "daylight_through_a_10_nm_film_percent": 24, "width_of_hyperbolic_range_eV": null, "absorption_of_a_small_sphere_in_water_um2_per_um3": {"400 to 700 nm": 11, "700 to 1350 nm": 4.4}, "mean_interband_ε2_from_800_to_2500_nm": 17}, "ground_state": {"method": "r²SCAN", "program": "dft", "energy_above_hull_meV_per_atom": 0, "magnetic_order": "antiferromagnetic"}, "notes_on_the_results": {"notes": ["The free electrons' plasma energy is 2.07 eV (1.6 across c and 2.7 along c). The plasmon is given for light polarised along c, where the crystal conducts best. That polarisation's ε₁ first rises through zero at 0.65 eV, but with an ε₂ of 14 that is too damped to count as a plasmon. The lowest zero that is sharp, or has little loss, is the plasmon at 14.60 eV.", "Up to 8 eV, the mean ε₂ of the transitions between bands has a local peak of 19 at 2.2 eV. For light polarised along c, the ε₂ of the transitions between bands is already over 1 at 0.3 eV, the lowest energy that is looked at, so no onset is given. A clear window, in which it stays under 1 just above the plasmon, is looked for only where the plasmon lies under 5 eV.", "At 633 nm, depending on the polarisation, it reflects 48% across c and 42% along c, a contrast of 6 points.", "The absorption of a small sphere of it in water has no strong, clear peak between 0.5 and 5 eV, but rises to 58 μm² per μm³ by 5 eV. The sphere's plasmon needs ε₁ near −3.5 and a small ε₂.", "From 3.23 eV to 4.04 eV, ε₁ is negative for one polarisation and positive for another, and that is the widest of several such stretches. But to count as hyperbolic it has to be larger in size than ε₂ in both, and no such range is 0.05 eV wide. Within that stretch it comes nearest at 3.81 eV, where ε is −2.0 + 13i across c and 2.7 + 16i along c.", "These are the figures of the magnetic order that is given, and can change much with that order. The plasma energy and colour can be far off if the moments are false. Its magnetic order, with its orbitals, has less symmetry than the structure, and so adds to any difference between polarisations. Domains, or warmth, would average that part out. r²SCAN misplaces the f levels of Gd, so the transitions from or to them are unreliable.", "The order of its spins splits polarisations that the structure makes alike, so its contrast between polarisations and any hyperbolic range may owe something to that order, and aren't given as values."]}, "run_times": {"this_property": ["r²SCAN single point with independent-particle optics (20 atoms, 192 k-points, 225 empty bands, spin-polarised): 2.5 h on 16 vCPUs (AMD EPYC)."]}}